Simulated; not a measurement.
{"formula": "MnTa4C2S4", "space_group": "P2/m", "property": "plasma frequency and Fermi velocity", "method": {"name": "r²SCAN", "program": "The DFT code and BoltzTraP2 26.3.1", "known_error": "In our tests on 28 metals, its plasma frequencies missed the measured ones by 13% in the median and were mostly too high, most of all in the magnets Fe and FeSn, at 1.7 and 2.6 times the measured."}, "notes": ["BoltzTraP2 interpolated the bands from 3609 irreducible k-points. The sums over the Fermi surface are at 300 K, without spin–orbit coupling. The plasma frequency is Drude's, unscreened. All electrons are taken to have one mean free path λ, which isn't calculated. Correlations that make electrons heavier are left out.", "These are the figures of the magnetic order that is given, and can change much with that order.", "The remaining notes are on the crystal's structure and ground state.", "r²SCAN can give a metal moments that are too large, or that the real one lacks, and can choose the wrong order."], "structure": {"cell": {"a": 5.766, "b": 3.34, "c": 8.961, "beta": 101.84}, "sites": [["Mn", "1a", 0, 0, 0], ["Ta", "2m", 0.1201, 0, 0.3739], ["Ta", "2n", 0.3678, 0.5, 0.6267], ["C", "1f", 0, 0.5, 0.5], ["C", "1g", 0.5, 0, 0.5], ["S", "2m", 0.2714, 0, 0.8158], ["S", "2n", 0.2342, 0.5, 0.1833]], "relaxed_in": "r²SCAN", "starting_structure": "a calculated one, made by putting other elements into a structure from the Materials Project or the Crystallography Open Database and relaxing it with the learned potential PET-OMat"}, "values": {"plasma_frequency_eV": 3.61, "rms_fermi_velocity_1e5_m_per_s": 5.55, "resistivity_times_mean_free_path_1e-16_ohm_m2": 22.3, "lowest_plasma_frequency_eV": 1.4, "highest_plasma_frequency_eV": 4.43, "resistivity_times_mean_free_path_along_best_axis_1e-16_ohm_m2": 15.5, "resistivity_times_mean_free_path_along_worst_axis_1e-16_ohm_m2": 120}, "ground_state": {"method": "r²SCAN", "program": "dft", "energy_above_hull_meV_per_atom": 23, "magnetic_order": "antiferromagnetic"}, "notes_on_the_results": {"notes": ["The plasma frequency is 4.43 eV along b, 4.18 along a and 1.40 normal to the ab plane, with a root mean square of 3.61. On their own k-mesh, these sums have 0.25 states per eV and atom at the Fermi level.", "The resistivity times λ is 15.5 × 10⁻¹⁶ Ω m² along b, 16.2 along a and 120 normal to the ab plane, with a harmonic mean of 22.3."]}, "run_times": {"this_property": ["r²SCAN single point with band energies, 17 runs (22 atoms, 270 k-points, spin-polarised): from 48 s (bands at 67 k-points) to 94 s (bands at 516 k-points) on 16 vCPUs (AMD EPYC), summing to 23 min.", "BoltzTraP2, band interpolation and Boltzmann transport, 4 runs (22 atoms): from 7 s (14 bands, 186 irreducible k-points) to 17 s (14 bands, 1,332 irreducible k-points) on 4 vCPUs (AMD EPYC), summing to 41 s.", "BoltzTraP2, band interpolation and Boltzmann transport (22 atoms, 14 bands, 3,609 irreducible k-points): 42 s on 32 vCPUs (Intel Xeon).", "Together these used 6.5 vCPU-hours."]}}